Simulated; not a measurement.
{"formula": "Cr3As", "space_group": "Pm-3n", "property": "magnetic moments under pressure", "method": {"name": "r²SCAN, from cells of slightly less and more volume with the shape and atoms relaxed, at 0 K", "program": "dft", "known_error": "In our tests of r²SCAN on three strongly magnetic metals, the net moment's fall with pressure was within 12% of the measured one in two of them, but three times too small in YFe₂, and in 29 crystals whose d ln m/d ln V was 1 or more, another meta-GGA found no magnetic order in half, and typically differed by a factor of two in the rest."}, "notes": ["r²SCAN can give V, Cr or Mn moments that are too large, or that the real metal lacks, and may then make it far too soft. In one test, on ten metals in which a third or more of the atoms were of those elements and had at least 1 μB, three bulk moduli were 24 to 43% below the measured ones, and the rest within 18%.", "The remaining notes are on the crystal's structure and ground state.", "r²SCAN puts the magnetic metals Cr, Fe and Co too low in energy beside many of their compounds, so one that has been made can seem unstable, most of all where that element is among its competing phases.", "r²SCAN can give a metal moments that are too large, or that the real one lacks, and can choose the wrong order."], "caution": "The crystal's structure or ground state is in some doubt; see the notes after the results.", "values": {"log_moment_slope_with_log_volume": 3.04, "hydrostatic_bulk_modulus_GPa": 47.0}, "structure": {"cell": {"a": 4.717}, "sites": [["Cr", "6c", 0.25, 0, 0.5], ["As", "2a", 0, 0, 0]], "relaxed_in": "r²SCAN", "starting_structure": "a calculated one from the Alexandria database"}, "ground_state": {"method": "r²SCAN", "program": "dft", "energy_above_hull_meV_per_atom": 271, "magnetic_order": "antiferromagnetic"}, "notes_on_the_results": {"notes": ["With 2% less and more volume (steps of 0.02 in ln V), and the shape and atoms relaxed, in the same magnetic order, the pressure changes by +1.01 and −0.87 GPa, which is a bulk modulus of 47.0 GPa.", "The integral of the spin density's size, which is 1.97 μB per atom, changes by −6.25% when squeezed and by +5.90% when stretched, so d ln m/d ln V is 3.04.", "The remaining notes are on the crystal's structure and ground state.", "Another structure of this formula, one built by analogy with a form of Mn₃As, in space group Cmcm, lies 172 meV per atom below the crystal.", "In its magnetic order, a distortion strains the crystal by up to 0.5% and shifts atoms by up to 0.06 Å, which is averaged out in the structure that is given."]}, "run_times": {"this_property": ["r²SCAN relaxation in a fixed cell, 5 runs (8 atoms, 864 k-points, spin-polarised): from 24 s (1 step) to 32 s (2 steps) on 16 vCPUs (Intel Xeon), summing to 2.5 min."]}}